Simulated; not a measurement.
{"material": "amorphous Ge₄₀Sb₁₄Te₄₆", "family": "selector and phase-change alloys", "design": {"base": "Te", "second": "Ge", "second_percent": 40, "third": "Sb", "third_percent": 14, "fourth": null, "fourth_percent": 0}, "nominal_atomic_percent": {"Ge": 40.0, "Sb": 14.0, "Te": 46.0}, "method": "One cell of this glass, which learned potentials quenched from the melt and DFT then relaxed. One cell's values scatter about the glass's. The melts were cooled under a load, which was chosen to bring six trial glasses near their measured densities. So fast a quench leaves more disorder than a real glass has, and the composition may really crystallise or unmix. VASP then calculated the cells in r²SCAN+rVV10 at one k-point, without spin. A cell counts as relaxed if no force is over 0.15 eV/Å. A learned potential proposes how the ions follow a strain or a field, and directions in which it slides are pinned. That can leave one cell's modulus a fifth too high. The moduli are Voigt's averages, an upper bound. Neighbours are counted within 0.4 Å of the sum of their covalent radii but not across four-membered rings, and their means are over the atoms. The mean bond length averages each kind of bond's median. The formation energy is from the elements' crystals and molecules, whose runs had their own cutoff and k-meshes, with no correction. The electrons' responses are plain r²SCAN's. The spectrum is of independent electrons on a finer mesh, with the empty bands raised by HSE06's shift. Tauc's line is fitted where α is 100,000 to 400,000 per cm. The index is at 1550 nm, from that spectrum alone. The index leaves out the defects' absorption, below the Tauc gap or under 0.25 eV in r²SCAN. A nearly gapless cell's index can be a fifth from the others'.", "check_against_measurements": {"summary": "Against measurements on chalcogenide films and glasses, this method's mean error, and its root-mean-square error in a change, were: density 3% low and 4% (32 cases, and 1 with no value); Young's modulus 14% low and 20% (32 cases); index 7% high and 11% (18 cases); dielectric constant κ 4% high and 24% (8 cases, and 2 with no value); Tauc gap 22% low and 29% (27 cases). Over amorphous materials of all sorts, they were 1% high and 2% for 50 bond lengths, and 1% high and 13% for 53 coordination numbers. Between like materials the Tauc gap did no better than predicting no change. There were too few cases to judge dielectric constant κ. No formation energy or thermal conductivity was compared.", "properties": {"density": {"bar": "met", "least_change_taken_as_resolved": "10%"}, "Young's modulus": {"bar": "missed, with an error in a change of 20%, against a bar of 13% and 44% for predicting no change", "least_change_taken_as_resolved": "22%"}, "refractive index": {"bar": "missed, with an error in a change of 11%, against a bar of 3.5% and 22% for predicting no change", "least_change_taken_as_resolved": "13%"}, "mean bond length": {"bar": "missed, with an error in a change of 2.7% among films, against a bar of 2% and 22% for predicting no change", "least_change_taken_as_resolved": "4%"}, "mean coordination number": {"bar": "missed, with an error in a change of 13% (15% among films), against a bar of 10% and 69% for predicting no change", "least_change_taken_as_resolved": "17%"}}, "failed": {"Tauc gap, between like materials": "an error in a change of 29%, against a bar of 9% and 24% for predicting no change"}}, "atoms_in_the_cell": {"Ge": 40, "Sb": 14, "Te": 46}, "density_g_per_cm3": 5.586, "youngs_modulus_gpa": 26.385, "mean_coordination": 2.9, "mean_bond_length_angstrom": 2.727, "formation_energy_ev_per_atom": 0.071, "static_dielectric_constant": 33.341, "refractive_index": 4.965, "tauc_gap_ev": 0.507, "bulk_modulus_gpa": 21.594, "shear_modulus_gpa": 10.176, "electronic_dielectric_constant": 19.023, "hse06_gap_between_levels_at_gamma_ev": 0.688, "failures": [], "structure_from_the_learned_potential": {"cubic_cell_side_angstrom": 14.427, "positions_angstrom": {"Ge": [[5.356, 10.177, 7.086], [8.373, 7.882, 5.578], [5.202, 1.194, 4.584], [4.753, 3.767, 9.299], [2.775, 6.281, 11.267], [4.752, 12.881, 12.736], [5.869, 3.575, 4.861], [6.384, 2.141, 13.465], [0.381, 9.591, 5.325], [9.595, 9.987, 5.148], [12.897, 3.703, 13.43], [12.036, 2.168, 0.73], [9.714, 13.276, 11.177], [3.596, 2.028, 7.865], [14.334, 3.912, 6.093], [7.014, 4.544, 13.24], [0.732, 10.14, 11.305], [5.394, 9.402, 11.018], [4.665, 13.758, 10.353], [7.251, 10.086, 3.001], [9.721, 9.468, 2.691], [11.258, 8.402, 10.791], [0.791, 3.757, 2.456], [3.732, 8.103, 9.786], [1.632, 0.919, 8.887], [8.957, 2.608, 9.805], [2.536, 13.482, 5.626], [1.619, 9.253, 8.989], [9.751, 3.653, 5.608], [7.076, 4.095, 2.808], [13.082, 11.667, 2.396], [0.737, 14.18, 13.213], [2.296, 2.965, 5.911], [2.62, 11.218, 0.929], [12.272, 6.97, 5.828], [11.335, 10.94, 13.552], [11.565, 3.811, 2.592], [13.467, 11.155, 6.874], [2.66, 9.71, 4.371], [2.749, 4.312, 12.903]], "Sb": [[11.074, 4.895, 11.909], [7.637, 8.145, 11.943], [8.992, 9.16, 9.534], [9.988, 13.747, 4.367], [8.77, 0.605, 8.005], [8.238, 6.777, 8.037], [3.313, 4.967, 1.099], [0.055, 2.984, 9.696], [6.973, 12.653, 14.328], [14.329, 8.431, 0.749], [0.667, 2.609, 12.47], [6.044, 11.837, 4.614], [7.87, 6.51, 1.854], [8.422, 12.115, 6.225]], "Te": [[7.371, 3.639, 6.947], [3.166, 14.087, 0.058], [12.761, 6.351, 9.852], [7.74, 0.529, 11.137], [10.976, 5.381, 7.782], [8.679, 11.197, 12.429], [4.263, 2.404, 11.725], [1.554, 11.982, 3.392], [13.385, 2.354, 4.07], [13.951, 0.434, 1.212], [0.307, 0.008, 6.882], [12.6, 12.743, 4.837], [13.629, 5.326, 0.931], [11.663, 13.709, 12.886], [9.037, 2.413, 3.244], [2.515, 8.361, 1.734], [2.663, 1.259, 3.879], [11.367, 9.344, 6.958], [6.103, 11.44, 9.463], [2.014, 13.273, 10.409], [6.499, 14.119, 2.872], [10.727, 13.109, 8.849], [5.17, 7.511, 7.711], [9.908, 6.288, 4.163], [3.633, 10.464, 12.622], [10.985, 1.247, 6.39], [11.43, 2.262, 10.69], [2.783, 10.924, 7.226], [2.252, 4.862, 9.077], [13.026, 9.014, 3.304], [0.522, 7.451, 12.042], [7.209, 5.559, 10.862], [3.732, 4.987, 4.949], [5.522, 6.507, 14.336], [5.108, 0.064, 6.986], [5.902, 10.21, 0.791], [6.164, 7.896, 4.072], [11.011, 7.847, 13.303], [12.56, 10.641, 10.613], [9.318, 4.56, 0.08], [5.158, 2.782, 1.418], [0.067, 11.2, 14.11], [0.521, 7.595, 7.133], [9.927, 0.834, 0.011], [0.544, 5.775, 4.247], [10.298, 11.855, 1.689]]}}, "structure_relaxed_by_dft": {"cubic_cell_side_angstrom": 14.605, "positions_angstrom": {"Ge": [[5.375, 10.252, 7.186], [8.536, 7.962, 5.699], [5.253, 1.248, 4.726], [4.806, 3.781, 9.378], [2.847, 6.337, 11.41], [4.842, 12.978, 12.879], [5.921, 3.644, 5.034], [6.539, 2.301, 13.6], [0.337, 9.651, 5.177], [9.767, 10.084, 5.195], [13.102, 3.785, 13.601], [12.192, 2.232, 0.725], [9.834, 13.419, 11.372], [3.574, 2.028, 8.001], [14.478, 3.993, 6.113], [7.066, 4.741, 13.463], [0.761, 10.179, 11.494], [5.466, 9.503, 11.1], [4.741, 13.846, 10.463], [7.325, 10.213, 3.131], [9.783, 9.575, 2.722], [11.47, 8.571, 11.003], [0.789, 3.786, 2.456], [3.786, 8.179, 9.883], [1.642, 0.842, 9.007], [9.042, 2.615, 9.933], [2.641, 13.571, 5.621], [1.614, 9.354, 9.089], [9.894, 3.692, 5.69], [7.121, 4.152, 2.931], [13.122, 11.81, 2.278], [0.756, 14.356, 13.288], [2.281, 2.977, 6.003], [2.572, 11.425, 0.902], [12.512, 7.087, 5.975], [11.155, 11.054, 13.868], [11.696, 3.905, 2.604], [13.672, 11.235, 6.758], [2.676, 9.896, 4.288], [2.753, 4.341, 13.003]], "Sb": [[11.25, 4.863, 11.984], [7.688, 8.221, 12.046], [9.167, 9.169, 9.7], [10.067, 13.863, 4.574], [8.895, 0.57, 8.158], [8.453, 6.779, 8.168], [3.396, 4.98, 1.004], [0.108, 2.995, 9.722], [7.03, 12.81, 14.554], [14.589, 8.519, 0.643], [0.667, 2.645, 12.532], [6.211, 12.031, 4.815], [7.935, 6.594, 2.029], [8.591, 12.156, 6.427]], "Te": [[7.547, 3.586, 7.058], [3.168, 14.206, 14.577], [12.899, 6.431, 10.048], [7.829, 0.458, 11.276], [11.206, 5.474, 7.865], [8.653, 11.339, 12.587], [4.358, 2.478, 11.895], [1.439, 12.181, 3.347], [13.563, 2.414, 4.06], [14.01, 0.365, 1.138], [0.407, 14.507, 6.936], [12.736, 12.878, 4.755], [13.782, 5.421, 0.951], [11.717, 13.906, 13.171], [9.176, 2.526, 3.323], [2.552, 8.526, 1.768], [2.71, 1.265, 3.985], [11.574, 9.464, 7.024], [6.153, 11.561, 9.572], [2.062, 13.403, 10.61], [6.655, 14.308, 3.108], [10.96, 13.398, 9.064], [5.301, 7.589, 7.849], [9.98, 6.351, 4.125], [3.793, 10.543, 12.824], [11.117, 1.216, 6.487], [11.626, 2.403, 10.578], [2.785, 11.001, 7.322], [2.324, 4.923, 9.204], [13.172, 9.134, 3.135], [0.54, 7.453, 12.206], [7.125, 5.656, 11.028], [3.723, 5.047, 5.077], [5.502, 6.629, 14.565], [5.105, 0.097, 7.108], [5.959, 10.376, 0.886], [6.228, 8.039, 4.299], [11.221, 8.008, 13.513], [12.829, 10.756, 10.638], [9.366, 4.808, 0.159], [5.248, 2.809, 1.402], [0.121, 11.336, 14.123], [0.392, 7.71, 7.144], [10.007, 1.069, 14.438], [0.676, 5.794, 4.272], [10.231, 12.023, 1.72]]}}, "run_times": ["melt and quench on a learned NEP in LAMMPS, and an anneal on PET-MAD-S 1.6, 6 runs (100 atoms): 1,228 to 1,309 s each on 4 vCPUs (AMD EPYC).", "r²SCAN+rVV10 relaxation in VASP, 6 runs (100 atoms): 443 to 1,121 s each on 16 vCPUs (AMD EPYC, Intel Xeon).", "r²SCAN response to a field in VASP, with no result, 2 runs: 130 to 3,822 s each on 16 vCPUs (AMD EPYC, Intel Xeon).", "r²SCAN+rVV10 elastic constants in VASP, 6 runs (100 atoms): 676 to 1,178 s each on 16 vCPUs (AMD EPYC, Intel Xeon).", "HSE06 levels in VASP, 4 runs (100 atoms): 164 to 248 s each on 16 vCPUs (AMD EPYC, Intel Xeon).", "r²SCAN optical spectrum in VASP, 4 runs (100 atoms): 377 to 651 s each on 16 vCPUs (AMD EPYC, Intel Xeon).", "r²SCAN response to a field in VASP, 2 runs (100 atoms): 3,692 to 4,133 s each on 16 vCPUs (AMD EPYC).", "r²SCAN+rVV10 force constants in VASP, 2 runs (100 atoms): 469 to 516 s each on 16 vCPUs (Intel Xeon)."]}